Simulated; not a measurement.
{"formula": "Hf6CuAl2", "space_group": "P-62m", "property": "Bader charges", "method": {"name": "r²SCAN, with Bader's analysis of the density", "program": "our DFT code", "known_error": "In our tests on over 100 crystals, our DFT code's and VASP's mean charges of an element differed by 0.01 e in the median, and by about 0.3 e at most, in perchlorates, where our DFT code's match a calculation with all the electrons."}, "notes": ["A Bader charge is not an oxidation state: in a salt it's usually smaller, and in an alloy it also counts how the atoms share the space.", "Our own script averages the atoms' charges, and gives any maximum of the density on a bond between two like atoms of a non-metal or metalloid to those atoms.", "Electrons between the atoms, as in an electride, count as an atom's unless the density has a maximum there.", "The values leave out spin–orbit coupling."], "values": {"mean_charges_e": {"Hf": 0.75, "Cu": -1.9, "Al": -1.3}, "mean_basin_volumes_Å3": {"Hf": 18.7, "Cu": 20.4, "Al": 22.4}}, "structure": {"cell": {"a": 7.821, "c": 3.344}, "sites": [["Hf", "3f", 0.3978, 0, 0], ["Hf", "3g", 0.7388, 0, 0.5], ["Cu", "1a", 0, 0, 0], ["Al", "2d", "1/3", "2/3", 0.5]], "relaxed_in": "r²SCAN", "starting_structure": "a calculated one from the Open Quantum Materials Database"}, "ground_state": {"method": "r²SCAN", "program": "our DFT code", "energy_above_hull_meV_per_atom": 13, "magnetic_order": "none"}, "run_times": {"this_property": ["Our DFT code, r²SCAN single point with Bader charges (9 atoms, 735 k-points): 2.4 min on 4 vCPUs (Intel Xeon)."]}}